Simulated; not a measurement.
{"formula": "TlGaTe2", "space_group": "I4/mcm", "property": "relaxed structure and ground state", "method": {"name": "vdW-DF3-opt2", "program": "VASP 6.6.1", "in_general": "The crystal is relaxed with density functional theory in VASP, a plane-wave PAW code, using vdW-DF3-opt2, a nonlocal van der Waals functional, with spin. DFT starts from a learned potential's guess (PET-MAD or PET-OMat) where that lies near the starting structure, and from the starting structure too where the guess goes far. A few collinear magnetic orders are tried wherever a moment survives, and the relaxation keeps the starting symmetry unless such an order lowers it. All this is at 0 K, for perfectly ordered crystals, without zero-point energy, spin–orbit coupling or a Hubbard U. VASP gives the energies, forces and stresses, and our own optimiser moves the atoms and the cell, with the stress corrected for the finite cutoff.", "as_run": ["These runs have the PAW file Te_sv_GW, which has Te's 4s, 4p and 4d shells in the valence, though most of our runs in VASP freeze those."], "caveats": ["Spin–orbit coupling, which is left out, may narrow or close this gap. In our tests on 202 insulators with thallium, pooled over methods from PBE and r²SCAN to hybrids and G₀W₀, it took 0.15 eV off the gap in the median, and up to 1.0."]}, "values": {"volume_Å3_per_atom": 30.84, "density_g_per_cm3": 7.13, "formation_energy_eV_per_atom": -0.355, "band_gap_eV": 0.26, "least_direct_gap_eV": 0.43, "magnetic_order": "none"}, "structure": {"cell": {"a": 8.469, "c": 6.879}, "sites": [["Tl", "4a", 0, 0, 0.25], ["Ga", "4b", 0, 0.5, 0.25], ["Te", "8h", 0.1715, 0.6715, 0]], "relaxed_in": "vdW-DF3-opt2", "starting_structure": "a measured one from the Crystallography Open Database", "before_relaxation": {"space_group": "I4/mcm", "cell": {"a": 8.429, "c": 6.865}, "sites": [["Tl", "4a", 0, 0, 0.25], ["Ga", "4b", 0, 0.5, 0.25], ["Te", "8h", 0.17, 0.67, 0]]}}, "measured": ["Measured at an unlisted temperature: a = 8.429 Å and c = 6.865 Å (Müller et al., Zeitschrift für anorganische und allgemeine Chemie 398, 207, 1973; COD 1527851). The relaxed volume is 1.2% larger. In the measured cell, the relaxed fractional coordinates put every atom within 0.02 Å of its measured place."], "notes_on_the_results": {"notes": ["Relaxed TlGaTe₂: space group I4/mcm, 8 atoms in the primitive cell, 30.84 Å³ per atom, 7.13 g/cm³", "Neighbours: Tl has 2 Tl at 3.44 Å and 8 Te at 3.58 Å. Ga has 4 Te at 2.68 Å [GaTe₄ tetrahedron, angles 100 to 114°]. Te has 2 Ga at 2.68 Å (80° apart) and 4 Tl at 3.58 Å. The shortest Ga–Ga distance is 3.44 Å.", "Formation energy: −0.355 eV per atom, from hcp Tl (space group P6_3/mmc), α-Ga (space group Cmce) and trigonal Te (space group P3_121).", "Magnetism: no moments survive from a start with parallel spins.", "Band gap (vdW-DF3-opt2): 0.26 eV, indirect, from the zone-boundary point k = (1, 0, 0) to a point near k = (0.5, 0.5, 0.26). The least direct gap is 0.43 eV, at a point near k = (1, 0, 0.14). Spin–orbit coupling, which is left out, may narrow or close this gap. In our tests on 202 insulators with thallium, pooled over methods from PBE and r²SCAN to hybrids and G₀W₀, it took 0.15 eV off the gap in the median, and up to 1.0. Here k is in the reciprocal axes of the conventional cell.", "These runs have the PAW file Te_sv_GW, which has Te's 4s, 4p and 4d shells in the valence, though most of our runs in VASP freeze those."]}, "run_times": {"this_calculation": ["VASP, vdW-DF3-opt2 single point (8 atoms, 3×3×3 k-mesh, spin-polarised, light settings): 2.3 min on 16 vCPUs (AMD EPYC).", "The learned potential PET-OMat, finite-difference Hessian to precondition DFT's relaxation, 3 runs (8 atoms): 9 to 14 s each on 4 vCPUs (AMD EPYC), summing to 34 s.", "VASP, vdW-DF3-opt2 relaxation, 3 runs (8 atoms): from 4.2 min (45 k-points, 3 steps) to 8.7 min (3×3×3 k-mesh, 4 steps) on 16 vCPUs (AMD EPYC), summing to 18 min.", "VASP, vdW-DF3-opt2 single point with band energies (8 atoms, 96 k-points, bands at 121 k-points): 6.2 min on 16 vCPUs (AMD EPYC).", "Together these used 7.2 vCPU-hours."]}}